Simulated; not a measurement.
{"formula": "Ba3LaIn4", "space_group": "P4/mmm", "property": "magnetic ground state among collinear orders", "method": {"name": "r²SCAN", "program": "dft", "known_error": "On metals with no moment on V to Ni or in an f shell in our tests, it told rightly whether a magnet has a net moment or is an antiferromagnet in 4 of 7, gave moments to 7 of 18 that have no magnetic order, and made weak magnets' moments several times too large. Its competing phases and elements may have used any of our builds. Put on one zero, their energies agreed within 0.13 meV per atom in nine of ten, but about one magnetic run in fifty ended in another state."}, "notes": ["The moments are spins alone, and a site's is that within a sphere whose radius is about 0.4 of its atom's shortest bond.", "A label such as In1 counts that element's sites, in the structure's order."], "caution": "Some of these results are doubtful; see the notes after them.", "structure": {"cell": {"a": 4.185, "c": 16.814}, "sites": [["Ba", "1a", 0, 0, 0], ["Ba", "2g", 0, 0, 0.2609], ["La", "1b", 0, 0, 0.5], ["In", "2h", 0.5, 0.5, 0.128], ["In", "2h", 0.5, 0.5, 0.3977]], "relaxed_in": "r²SCAN", "starting_structure": "a calculated one from the Alexandria database"}, "values": {"magnetic_order": "antiferromagnetic", "kind_of_order_is_decided_in_this_method": true, "net_moment_μB_per_formula_unit": 0.0, "site_moments_μB": {"In1": [0.3, -0.3], "In2": [0.07, -0.07]}, "list_of_orders": [{"order": "the ground state's order (spins opposed in all of the In1–In1 pairs at 4.18 Å and all at 12.56 Å)", "energy_meV_per_magnetic_atom": -11.2}, {"order": "spins opposed in all of the In1–In1 pairs at 4.18 Å and none at 12.56 Å", "energy_meV_per_magnetic_atom": -7.2}, {"order": "no moments", "energy_meV_per_magnetic_atom": 0}]}, "ground_state": {"method": "r²SCAN", "program": "dft", "energy_above_hull_meV_per_atom": 50}, "notes_on_the_results": {"notes": ["By their coarse meshes of k-points, the list's energies can be several meV off.", "Spins are opposed in all of the In1–In1 pairs at 4.19 Å and in all at 4.30 Å. The spins form (112) layers 1.4 Å apart, two up and two down. Only some starts reach its moments, and DFT often gives such a metal moments that the real one lacks, so this one's may not be real.", "This is the lowest state found from 13 collinear starts. The list's distances and energies, per magnetic atom, are from rougher runs with fewer k-points, on the structure relaxed from parallel spins. With the two compared states relaxed and with the full k-points, this state lies 7.1 meV per magnetic atom below the state without moments. The atoms that count as magnetic here are half of the In."]}}